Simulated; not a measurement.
{"formula": "InBF4", "space_group": "Pnma", "property": "orbital make-up of the electronic states", "method": {"name": "r²SCAN, with Löwdin's projections of the states", "program": "our DFT code", "known_error": "In our tests on 61 crystals, our DFT code and VASP agreed within 0.05 eV on a centre and 1 point on a share nine times in ten, but another choice of orbitals often changes a share by 10 to 60% of itself, and typically moves a centre by 0.1 eV, or by 0.3 for an early metal's d and 0.7 for a metal's p."}, "notes": ["Our DFT code projects the states on free atoms' orbitals, made orthogonal by Löwdin's method, and our own script averages over energy, so counts and shares are approximate.", "A shell's centre is the mean energy of the middle 80% of its filled states, over all its element's atoms, and its marks are the means around their 10% and 90% points. Its count includes its share of the bonds, so a formally empty shell has one too.", "What a shell has below the lowest energy that is counted, as in the 2s bands of N, O and F, is left out, so its count can be short.", "Energies are from the valence-band top, and states are counted down to −12 eV, or −17 for In 5s. A shell may have gaps between its marks, so its centre is a mean and needn't be a level. Weight in a distant band can pull a mark far out, and the centre too.", "The shares of the highest filled and the lowest empty state are means over any states that are degenerate with them. Those within 0.3 eV can differ, since a flatter band nearby can outweigh that state.", "The rest of the states lies in shells that aren't named, such as most elements' outer s, or in no orbital, as between the atoms.", "These states are calculated without spin–orbit coupling, which would split In 5p.", "The remaining notes are on the crystal's structure and ground state.", "The gap of a halide in r²SCAN is typically 25 to 35% too narrow, by our tests."], "structure": {"cell": {"a": 9.058, "b": 5.605, "c": 7.278}, "sites": [["In", "4c", 0.1839, 0.25, 0.1699], ["B", "4c", 0.0692, 0.25, 0.6847], ["F", "4c", 0.1858, 0.25, 0.5575], ["F", "4c", 0.4334, 0.25, 0.9038], ["F", "8d", 0.0818, 0.0457, 0.7971]], "relaxed_in": "r²SCAN", "starting_structure": "a measured one from the Crystallography Open Database"}, "values": {"filled_shells": {"In 5s": {"electrons_per_atom": 1.9, "centre_eV": -0.54, "lower_mark_eV": -4.1, "upper_mark_eV": 0.0}, "In 5p": {"electrons_per_atom": 0.3, "centre_eV": -4.61, "lower_mark_eV": -7.3, "upper_mark_eV": -2.3}, "B 2p": {"electrons_per_atom": 0.8, "centre_eV": -6.67, "lower_mark_eV": -6.8, "upper_mark_eV": -5.9}, "F 2p": {"electrons_per_atom": 5.5, "centre_eV": -4.48, "lower_mark_eV": -7.2, "upper_mark_eV": -2.9}}, "shares_within_0.3_eV_of_the_valence_band_top_percent": {"In 5s": 82, "F 2p": 16, "In 5p": 1, "B 2p": 1, "the rest": 1}, "shares_within_0.3_eV_of_the_conduction_band_bottom_percent": {"In 5p": 87, "F 2p": 2, "In 5s": 1, "B 2p": 1, "the rest": 9}, "shares_of_the_highest_filled_state_percent": {"In 5s": 81, "F 2p": 17, "B 2p": 1, "the rest": 1}, "shares_of_the_lowest_empty_state_percent": {"In 5p": 88, "F 2p": 1, "the rest": 10}}, "ground_state": {"method": "r²SCAN", "program": "our DFT code", "energy_above_hull_meV_per_atom": 0, "magnetic_order": "none"}, "run_times": {"this_property": ["Our DFT code, r²SCAN single point with density of states (24 atoms, 60 k-points, 480-point k-mesh for the density of states): 50 s on 16 vCPUs (AMD EPYC)."]}}